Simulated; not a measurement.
{"formula": "ScHfIrZn", "space_group": "F-43m", "property": "plasma frequency and Fermi velocity", "method": {"name": "r²SCAN", "program": "The DFT code and BoltzTraP2 26.3.1", "known_error": "In our tests on 28 metals, its plasma frequencies missed the measured ones by 13% in the median and were mostly too high, most of all in the magnets Fe and FeSn, at 1.7 and 2.6 times the measured."}, "notes": ["BoltzTraP2 interpolated the bands from 1540 irreducible k-points. The sums over the Fermi surface are at 300 K, without spin–orbit coupling. The plasma frequency is Drude's, unscreened. All electrons are taken to have one mean free path λ, which isn't calculated. Correlations that make electrons heavier are left out."], "structure": {"cell": {"a": 6.54}, "sites": [["Sc", "4a", 0, 0, 0], ["Hf", "4b", 0.5, 0.5, 0.5], ["Ir", "4c", 0.25, 0.25, 0.25], ["Zn", "4d", 0.75, 0.75, 0.75]], "relaxed_in": "r²SCAN", "starting_structure": "a calculated one from the Alexandria database"}, "values": {"plasma_frequency_eV": 3.06, "rms_fermi_velocity_1e5_m_per_s": 4.04, "resistivity_times_mean_free_path_1e-16_ohm_m2": 23.3}, "ground_state": {"method": "r²SCAN", "program": "dft", "energy_above_hull_meV_per_atom": 49, "magnetic_order": "none"}, "notes_on_the_results": {"notes": ["On their own k-mesh, these sums have 0.38 states per eV and atom at the Fermi level."]}, "run_times": {"this_property": ["r²SCAN single point with band energies, 8 runs (4 atoms, 9×9×9 k-mesh): from 8 s (bands at 45 k-points) to 22 s (bands at 320 k-points) on 4 vCPUs (AMD EPYC), summing to 2.2 min.", "r²SCAN single point with band energies (4 atoms, 9×9×9 k-mesh, bands at 1,540 k-points): 12 s on 16 vCPUs (AMD EPYC).", "BoltzTraP2, band interpolation and Boltzmann transport, 5 runs (4 atoms, 4 bands): from 5 s (45 irreducible k-points) to 43 s (1,540 irreducible k-points) on 4 vCPUs (AMD EPYC), summing to 73 s.", "Together these used 17 vCPU-minutes."]}}